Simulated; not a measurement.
{"formula": "La3Ta2N5Se2", "space_group": "I4/mmm", "property": "spin–orbit splittings at the band edges", "method": {"name": "r²SCAN with spin–orbit coupling", "program": "dft", "known_error": "In our tests on 11 semiconductors with no atom heavier than tellurium, r²SCAN's split-off energies were typically 5% under the measured ones (in Carrier and Wei, arXiv:cond-mat/0403409), while its gaps are usually too narrow, and its spin splittings have had only one test against measurement (Sakano et al., arXiv:1205.3005)."}, "notes": ["The bands, and so the gap, were made self-consistent with spin–orbit coupling, with no atom moved.", "The crystal has an inversion, which with time reversal keeps every level twofold, so no band's spins are split.", "The remaining notes are on the crystal's structure and ground state.", "With spin–orbit coupling a gap in r²SCAN is usually too narrow, so it needn't be nearer the real one than the gap without."], "caution": "The crystal's structure or ground state is in some doubt; see the notes after the results.", "structure": {"cell": {"a": 4.118, "c": 23.997}, "sites": [["La", "2a", 0, 0, 0], ["La", "4e", 0, 0, 0.1604], ["Ta", "4e", 0, 0, 0.4189], ["N", "2b", 0, 0, 0.5], ["N", "8g", 0, 0.5, 0.0886], ["Se", "4e", 0, 0, 0.2983]], "relaxed_in": "r²SCAN", "starting_structure": "a calculated one from the Alexandria database"}, "values": {"r²SCAN_gap_without_the_coupling_eV": 0.48, "r²SCAN_gap_with_the_coupling_eV": 0.33, "valence_top_at": "Γ", "conduction_bottom_at": "Γ", "valence_spin_splitting_meV": 0, "valence_spin_splitting_coefficient_α_eV_Å": 0, "conduction_spin_splitting_meV": 0, "conduction_spin_splitting_coefficient_α_eV_Å": 0}, "ground_state": {"method": "r²SCAN", "program": "dft", "energy_above_hull_meV_per_atom": 0, "magnetic_order": "none"}, "notes_on_the_results": {"notes": ["Without the coupling, the valence edge at Γ has three levels within 117 meV. With it, the second pair of levels there lies 98 meV lower than the first, and the third 426 meV lower. The closest fit to one threefold level has a split-off energy of 364 meV. That doesn't count as a value, since without the coupling another level lies 554 meV lower, and the coupling here may be strong enough to mingle the two.", "Without the coupling, the conduction edge isn't a threefold level that lies clear of the other bands, so it gets no split-off energy.", "The remaining notes are on the crystal's structure and ground state.", "In r²SCAN, a gap as narrow as this crystal's is often half the real one, or less."]}, "run_times": {"this_property": ["r²SCAN+SOC single point with band energies (12 atoms, 100 k-points, with a search for the band edges over many further k-points): 16 s on 16 vCPUs (AMD EPYC)."]}}